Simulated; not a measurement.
{"formula": "AgZnInSe3", "space_group": "Cm", "property": "point defect", "of": {"defect": "Ag on Zn's site"}, "method": {"name": "r²SCAN+rVV10 supercell at one k-point, searched from several starting structures in PBEsol, corrected for its size, and set against HSE06's band edges", "program": "VASP 6.6.1, with our DFT code for the band edges and the permittivity, and pydefect 0.10.1 for the correction", "known_error": "This sort of defect wasn't checked systematically, but donors' levels deeper than 0.1 eV were 0.4 eV from measured ones on average, and anion vacancies' 0.6 eV; formation energies were 0.5 eV off for Schottky and Frenkel pairs, nearly all in halides, and a like calculation of neutral oxygen vacancies was 0.8 eV off."}, "notes": ["Where Ag has a partly filled d or f shell, its levels are less sure, since r²SCAN misplaces such a shell.", "The remaining notes are on the crystal's structure and ground state.", "r²SCAN+rVV10 puts Cu's and Ag's filled d levels too high, so such a compound's gap is typically 0.6 to 1.1 eV too narrow, and can close."], "caution": "Some of these results are doubtful; see the notes after them.", "structure": {"cell": {"a": 13.861, "b": 4.132, "c": 5.985, "beta": 115.6}, "sites": [["Ag", "2a", 0, 0, 0], ["Zn", "2a", 0.3405, 0, 0.3465], ["In", "2a", 0.6696, 0, 0.6629], ["Se", "2a", 0.1792, 0, 0.9424], ["Se", "2a", 0.496, 0, 0.2661], ["Se", "2a", 0.8344, 0, 0.5642]], "relaxed_in": "r²SCAN+rVV10", "starting_structure": "a calculated one, made by putting other elements into a structure from the Materials Project or the Crystallography Open Database and relaxing it with the learned potential PET-OMat"}, "values": {"host_band_gap_eV": 0.95, "stable_charges": [0, -1], "transition_levels": [{"charges": "0/-1", "above_valence_band_eV": 0.26, "below_conduction_band_eV": 0.69}], "formation_energy_with_fermi_level_at_valence_band_top_eV": {"+1": 1.28, "0": 0.47, "-1": 0.73}, "formation_energy_with_fermi_level_in_mid_gap_eV": 0.25, "growth_for_these_energies": {"favours_the_defect": "most", "chemical_potentials_from_elements_at_0_K_eV": {"Ag": -0.16, "Zn": -1.61}, "in_equilibrium_with": ["the phases into which the crystal would decompose, in its place", "solid ZnSe from the Materials Project", "solid AgSe₂ (structure by analogy)", "solid Ag₂Se from the Materials Project"]}, "opposite_growth": {"chemical_potentials_from_elements_at_0_K_eV": {"Ag": 0.0, "Zn": -1.17}, "in_equilibrium_with": ["the phases into which the crystal would decompose, in its place", "elemental Ag", "solid AgInSe₂ from the Materials Project", "solid ZnIn₂Se₄ from the Materials Project"], "adds_to_formation_energy_eV": 0.27}, "unpaired_electrons": {"0": 1, "-1": 0}}, "ground_state": {"method": "r²SCAN+rVV10", "program": "our DFT code", "energy_above_hull_meV_per_atom": 18, "magnetic_order": "none"}, "notes_on_the_results": {"notes": ["Charges from +1 to −3 were calculated, in a supercell of 48 atoms whose images lie 10.2 Å apart. There, at one mean-value k-point, away from Γ, VASP relaxed 15 defect structures with PBEsol, and then, with r²SCAN+rVV10, the best at each charge that the defect held. A relaxation stops, often at its first step in the second functional, once it is predicted to gain under 4 meV more in the first or 8 meV in the second, and that gain is counted. One that runs out of steps may have up to 50 meV left. The size correction (after Kumagai and Oba) uses a static permittivity of 9.7 to 10.5 by axis, from our DFT code's perturbation theory with r²SCAN. That functional gives this crystal a direct gap of only 0.42 eV, so the permittivity is a rough one, from a coarse k-mesh that avoids the points of high symmetry.", "Aligned by the mean electrostatic potential, HSE06's valence-band top lies 0.36 eV below r²SCAN+rVV10's, and its conduction-band bottom 0.24 eV above r²SCAN+rVV10's, whose gap is 0.35 eV with the supercell's settings. Unless it is said below, a deep level stays put while those edges move, so its depth changes by that edge's shift.", "At a charge of −1, it has 4 Se at 2.57 to 2.63 Å, where Zn had 4 Se at 2.40 to 2.48 Å. At a charge of 0, with one unpaired electron and 49% of the atoms' spin on three Se and two Ag, it has 4 Se at 2.55 to 2.64 Å, where Zn had 4 Se at 2.40 to 2.48 Å.", "These energies put the crystal 18 meV per atom above its competing phases of other formulas, which is within the functional's error, so it is taken as level with them, which narrows the chemical potentials' range or fixes them.", "The following capture's numbers are only for information, and aren't settled, since its level may in truth be shallow. At a charge of 0 the defect can capture an electron from the conduction-band bottom, which frees 0.69 eV. The atoms then move, by 1.1 amu^½ Å in mass-weighted distance, and give 0.09 eV to phonons, so the emission peaks at 0.60 eV. Of that relaxation, 0.06 eV is the correction for the cell's size, mostly for the ions' polarisation beyond it. The motion and its forces are only those within the cell. They relax too little within the cell for the phonons' energy to be told from noise, but by a classical estimate the band is 0.16 eV wide at half its height at 300 K. As it came, that energy is 23 meV, for a Huang–Rhys factor of 3.8, which is only for information. The two states' parabolas cross 1.0 eV up, which is the classical barrier to capture without light. Any error in HSE06's gap passes into these energies.", "These further numbers aren't settled. At a charge of 0 the search for a trapped hole found one that is bound by 0.25 eV, but only 19% of it lies on its leading atom. The distortion that traps the hole costs 0.10 eV, so that its light would peak at 0.61 eV.", "With the Fermi level less than 0.22 eV below the conduction-band bottom its energy is below zero, so it would form until it had pushed the Fermi level back.", "At a charge of +1, where it isn't stable, the last carriers may be the band's own, which only so small a cell holds near the defect. The depth of the level (0/−1) is nearly all the valence-band top's move to HSE06's and the size correction, so it may in truth be shallow. Only the nearest neighbours are listed, so longer bonds may be left out."]}, "run_times": {"this_property": ["Our DFT code, r²SCAN single point, 2 runs (6 atoms): 14 s (64 k-points) and 22 s (243 k-points) on 4 vCPUs (AMD EPYC).", "Our DFT code, r²SCAN single point with band energies (6 atoms, 144 k-points, bands at 283 k-points): 15 s on 16 vCPUs (AMD EPYC).", "Our DFT code, r²SCAN single point with band energies, 2 runs (6 atoms): 9 s (135 k-points, bands at 4 k-points) and 14 s (144 k-points, bands at 10 k-points) on 4 vCPUs (AMD EPYC).", "Our DFT code, HSE06 single point with band energies (6 atoms, 135 k-points, bands at 1 k-point): 85 s on 16 vCPUs (AMD EPYC).", "Our DFT code, HSE06 single point (6 atoms, 135 k-points): 72 s on 16 vCPUs (AMD EPYC).", "Our DFT code, r²SCAN DFPT permittivity and Born charges with their ground state (6 atoms, 48 k-points): 2.8 min on 4 vCPUs (AMD EPYC).", "Our DFT code, r²SCAN DFPT Γ-point phonons with their ground state (6 atoms, 48 k-points): 4.2 min on 16 vCPUs (AMD EPYC).", "pydefect, finite-size charge corrections, 24 runs: 2 to 4 s each on 4 vCPUs (AMD EPYC), summing to 56 s.", "Its runs, timed or not, include those on the perfect crystal, and any on an element, but not those behind its hull of competing phases."]}}